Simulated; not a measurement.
{"formula": "LaY14Zr", "space_group": "P4/mmm", "property": "a calculation that gave no result", "of": {"calculation": "a calculation of field gradients", "settings": {"element": "La", "spin_orbit": false}}, "method": {"name": "a calculation of field gradients, for the crystal as relaxed in r²SCAN", "program": "dft"}, "notes": ["The remaining notes are on the crystal's structure and ground state.", "r²SCAN can give a metal moments that are too large, or that the real one lacks, and can choose the wrong order."], "structure": {"cell": {"a": 7.363, "c": 9.741}, "sites": [["La", "1a", 0, 0, 0], ["Y", "1b", 0, 0, 0.5], ["Y", "1d", 0.5, 0.5, 0.5], ["Y", "2e", 0, 0.5, 0.5], ["Y", "2f", 0, 0.5, 0], ["Y", "8r", 0.2565, 0.2565, 0.242], ["Zr", "1c", 0.5, 0.5, 0]], "relaxed_in": "r²SCAN", "starting_structure": "a calculated one from the Alexandria database"}, "ground_state": {"method": "r²SCAN", "program": "dft", "energy_above_hull_meV_per_atom": 81, "magnetic_order": "antiferromagnetic"}, "notes_on_the_results": {"notes": ["The electrons settled in another state when they were calculated again."]}, "run_times": {"this_calculation": ["r²SCAN single point with electric field gradients, 2 runs (64 atoms, 75 k-points, spin-polarised): 5.5 to 26 min each on 16 vCPUs."]}}